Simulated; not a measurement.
{"formula": "AuSbTe", "space_group": "P3m1", "property": "plasma frequency and Fermi velocity", "method": {"name": "r²SCAN+rVV10", "program": "The DFT code and BoltzTraP2 26.3.1", "known_error": "In our tests on 28 metals, its plasma frequencies missed the measured ones by 13% in the median and were mostly too high, most of all in the magnets Fe and FeSn, at 1.7 and 2.6 times the measured."}, "notes": ["BoltzTraP2 interpolated the bands from 2164 irreducible k-points. The sums over the Fermi surface are at 300 K, without spin–orbit coupling. The plasma frequency is Drude's, unscreened. All electrons are taken to have one mean free path λ, which isn't calculated. Correlations that make electrons heavier are left out."], "structure": {"cell": {"a": 4.128, "c": 5.131}, "sites": [["Au", "1a", 0, 0, 0], ["Sb", "1b", "1/3", "2/3", 0.2816], ["Te", "1c", "2/3", "1/3", 0.6923]], "relaxed_in": "r²SCAN+rVV10", "starting_structure": "a calculated one from the Alexandria database"}, "values": {"plasma_frequency_eV": 6.38, "rms_fermi_velocity_1e5_m_per_s": 9.99, "resistivity_times_mean_free_path_1e-16_ohm_m2": 13.0, "lowest_plasma_frequency_eV": 6.33, "highest_plasma_frequency_eV": 6.48, "resistivity_times_mean_free_path_along_best_axis_1e-16_ohm_m2": 12.3, "resistivity_times_mean_free_path_along_worst_axis_1e-16_ohm_m2": 13.4}, "ground_state": {"method": "r²SCAN+rVV10", "program": "dft", "energy_above_hull_meV_per_atom": 35, "magnetic_order": "none"}, "notes_on_the_results": {"notes": ["The plasma frequency is 6.33 eV in the ab plane and 6.48 along c, with a root mean square of 6.38. On their own k-mesh, these sums have 0.39 states per eV and atom at the Fermi level.", "The resistivity times λ is 13.4 × 10⁻¹⁶ Ω m² in the ab plane and 12.3 along c, with a harmonic mean of 13.0.", "The remaining notes are on the crystal's structure and ground state.", "The crystal lies 35 meV per atom above another structure of this formula, one from OQMD in space group C2/c."]}, "run_times": {"this_property": ["r²SCAN+rVV10 single point with band energies, 5 runs (3 atoms, 800 k-points): from 12 s (bands at 101 k-points) to 29 s (bands at 320 k-points) on 4 vCPUs (Intel Xeon), summing to 1.8 min.", "r²SCAN+rVV10 single point with band energies, 2 runs (3 atoms, 800 k-points): 8 s (bands at 724 k-points) and 22 s (bands at 2,164 k-points) on 16 vCPUs (Intel Xeon).", "BoltzTraP2, band interpolation and Boltzmann transport, 4 runs (3 atoms, 3 bands): from 9 s (724 irreducible k-points) to 29 s (2,164 irreducible k-points) on 4 vCPUs (Intel Xeon), summing to 60 s.", "Together these used 19 vCPU-minutes."]}}